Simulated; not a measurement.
{"title": "A matched pair for the selective deposition of W: WCl₅, with SiMe₂(NMe₂)₂ as the inhibitor, on TiN(100) and on Al₂O₃", "precursor": "WCl₅ [tungsten pentachloride]", "inhibitor": "SiMe₂(NMe₂)₂ [bis(dimethylamino)dimethylsilane]", "co-reactant": "H₂ [hydrogen]", "series": ["Selective deposition: each precursor, after SiMe₂(NMe₂)₂ [bis(dimethylamino)dimethylsilane], on two surfaces. The first is bare TiN(100), and the second is amorphous Al₂O₃ with 7.2 OH per nm²", "Selective deposition: WCl₅ [tungsten pentachloride], after each inhibitor, on two surfaces. The first is bare TiN(100), and the second is amorphous Al₂O₃ with 7.2 OH per nm²"], "method": "Plane-wave PAW DFT, on periodic slabs. Learned potentials quenched any glass and proposed the poses and paths, and r²SCAN+rVV10 refined the lowest, so it gives the structures, bond lengths and charges. The other functionals' energies are single points on those structures, with hybrids only where the slab has a gap. A lower pose or path may exist, and only a few sorts of first reaction were searched. On a layer those were up to three sorts at what is left of the surface, and one attack on the inhibitor.", "known_errors": "Such calculations failed our test of whether they predict a measured selectivity. A kinetic rule, which we fixed beforehand, turned their energies into a call of growth on one surface, on the other, or with no selectivity. It was right for 22 of 50 published cases (44%), where always saying “no selectivity” is right for 25. Of the 25 selective cases it got 6 and had 3 backwards, and it called 9 of the other 25 selective. Where all the functionals agreed it was right for 19 of 38. On 24 further cases it got 11, as does that same guess. This tests the slabs, the energies and that rule together, and says nothing of any one energy's accuracy. The simpler comparisons of rates that are given here weren't tested themselves, and neither they nor the methods' agreement should be read as a forecast of whether or where a film grows. Each surface is one small, ideal patch, which is taken to stay as it is. A rate is that of the most reactive site that was found, however scarce, so a face with few such sites can seem as reactive as one with many. Steps, grain boundaries, dirt, later reactions, the precursor's decomposition in the gas and the growth of nuclei are left out, so a ratio of first steps' rates isn't a film's selectivity. This method's transition states missed our check against measurements: r²SCAN+rVV10 put 18 of 19, mostly of small molecules on silicon and metals, lower against the gas than experiments do, and was off by 0.38 eV on average (76% of their mean size, or 3.7 decades in a rate at 250 °C), and rev-vdW-DF2 by 0.30 eV (59%). A second check judged r²SCAN+rVV10's mean errors by pass marks that we fixed beforehand. Its measurements are mostly of small molecules, and its desorptions mostly of weakly bound ones, near 200 K. The 55 free-energy barriers to desorption from metals were 22% off, mostly too high, which passes, but is no better than guessing one value for all (rev-vdW-DF2 was 30% off, mostly too low, and misses). Without Au and Ag r²SCAN+rVV10's error is 32%, which would miss. The 31 on bare oxides and graphite were 18% off, which passes (rev-vdW-DF2 was 29% off, and misses). The 20 prefactors of desorption were 1.5 decades off, mostly too high, which only just passes, but is no better than guessing one value for all. The 16 free-energy barriers to a first reaction on metals were 26% off, mostly too low, which misses (rev-vdW-DF2 was 26% off, mostly too low, and misses). The 14 free-energy barriers to a layer's decomposition on metals were 51% off, mostly too high, which misses, and is no better than guessing one value for all (rev-vdW-DF2 was 50% off, and misses). The worst was four times too high, in a perfect layer that left its fragments no free site, and 3 more layers gave no value. The 10 chances that a precursor reacts at a collision were 4.2 decades off, too high in 8, which misses, and is no better than guessing one value for all (rev-vdW-DF2 was 4.0 decades off, too high in 8, and misses). About half of those references are our estimates from the dose that saturates a face, whereas the calculation is for its best site. The 12 chances that H₂ or CH₄ reacts at a collision with a metal were 1.6 decades off, too high in 12, which passes (rev-vdW-DF2 was 1.0 decades off, too high in 10, and passes). The 43 full layers' densities were 27% off, which misses. On metals the outcome was right for 42 of 43 molecules that react on heating, and 18 of 27 that leave whole, which misses. Another 5 of its slowest cases hadn't ended. No rate was checked for a precursor of Mo, Ru or Hf, on a native oxide, or for any precursor on a layer. The Al₂O₃ slab isn't in its lowest form. The values here count from the slab as it was prepared, unless they say otherwise.", "definitions": "Energies are electronic ones, in eV, with no zero-point term. A binding energy, a top and a reaction energy count from the surface and the molecule apart, and are negative where they lie lower. A reaction's top is its highest saddle, or what stands in for one, and its products may lie higher still. Its barrier is that top above the whole molecule's bound state, as it's given. No barrier was searched between that state and the gas or a path's start, so the desorption barrier is taken as the binding's size. A reaction's values are those of the site where its path was followed, and its product may lie lower at another. A table of the fastest reaction's rates takes each method's own fastest at each temperature. But on a layer each reaction's way in from the gas was followed too, and gives the top where it's the harder step. A layer's loss counts from the intact layer, with any co-reactant apart. It's that of one of the better-held molecules, so a weaker one may go sooner, and the last ones later. A method that has no value for it is given r²SCAN+rVV10's in the fates. Those and the uptakes are a freshly dosed layer's, before any co-reactant. A star marks what is bound to the surface, and ·H a molecule or ligand that has taken up a hydrogen.", "rates": {"about": "Rates are by transition-state theory, from each named method's energies on r²SCAN+rVV10's structures, with a value for each temperature. The spread is the range of the methods' logarithms. rev-vdW-DF2 and optB88-vdW are close kin, so their agreement shows little. Gases are ideal, with their translation, rigid rotation, symmetry number and spin. Calculated vibrations are r²SCAN+rVV10's harmonic ones, of the whole molecule and of the surface's light atoms that it engages. A small imaginary one counts as real, and any under 50 cm⁻¹ is raised to that. Vibrations from the clean face are r²SCAN+rVV10's harmonic ones for the same sort of state without the inhibitor, so they leave out any entropy that crowding takes. Estimated vibrations come from a rule of ours, which turns a gas's rigid motions into soft vibrations and is fitted to calculated ones, so their prefactors are only typical ones. On 919 calculated states, most of them outside that fit, it misses the free energy's thermal part by 12% on average (about 13-fold in a rate at 280 °C), and by far more with bulky ligands, so it's shifted to match a like calculated state where there is one. Every site is taken to cover 0.2 nm², to match the calculated one, to ignore its neighbours and to trap each molecule that strikes it while it's empty. Desorption follows from that by detailed balance. “At once” marks a constant over kT/h, about 10¹³ s⁻¹, where this theory fails and no spread is given. A reaction's rate is how fast an unreacted site is converted for good, if that were its only reaction. A product can fall back until its by-product leaves, or until a further step uses it up, which is assumed to take a second. Only the time that a site spends unreacted is counted, so a rate can exceed that step's. A layer's group that leaves as a molecule counts as lost only once it's in the gas. An H atom that splits off an arriving molecule on a metal is assumed not to return. The rate includes the wait for a molecule, so it can't exceed the collisions, and methods that all reach that limit may still differ on the barrier. Tunnelling, other conformers and a weakly bound molecule's free gliding are left out, so the spread isn't the whole error. These are single steps on an ideal face, and not rates of growth.", "celsius": [250, 400, 550], "pressures_Pa": {"precursor": 10, "inhibitor": 100, "co-reactant": 100}}, "surfaces": {"TiN(100)": {"is": "bare TiN(100)", "work_function_eV": {"r²SCAN+rVV10": 2.79}}, "Al₂O₃": {"is": "amorphous Al₂O₃ with 7.2 OH per nm²", "note": "This is one patch of 1.1 nm² of one glass, whose sites differ from each other and from other patches'.", "slab's_band_edges_from_the_vacuum_eV": {"r²SCAN+rVV10": {"highest_filled": -6.72, "lowest_empty": -2.14}, "HSE06-D3(BJ)": {"highest_filled": -7.6, "lowest_empty": -1.92}}}}, "precursor_on_the_clean_surfaces": {"TiN(100)": {"cell": "1.16 nm², 104 atoms before the gas, 3×3 k-points and 510 eV", "whole_molecule": {"held_by": "1 bond between its W and the face's N and 4 bonds between its Cl and the face's Ti", "shortest_distances_Å": {"its W to the face's N": 2.14, "its Cl to the face's Ti": 2.42}, "its_most_stretched_bond": "W–Cl, by 9%", "bader_charge_of_the_bound_molecule_e": -1.29, "binding_energy_eV": {"r²SCAN+rVV10": -5.82, "rev-vdW-DF2": -5.18, "optB88-vdW": -5.33, "spread": "0.64 eV (11%)"}, "vibrations": "calculated", "desorption": {"log10_prefactor_per_second_at_400_C": 19.2, "log10_rate_constant_per_second": {"r²SCAN+rVV10": [-35.5, -23.3, -15.6], "rev-vdW-DF2": [-29.3, -18.5, -11.6], "optB88-vdW": [-30.8, -19.7, -12.6], "spread": [6.2, 4.8, 4.0]}}}, "fastest_reaction_by_r²SCAN+rVV10_at_400_C": {"equation": "WCl₅ → WCl₄* + Cl*", "doubts": ["Some of these results are doubtful; see the notes after them."], "sort": "scission of its W–Cl bond", "lengths_at_its_top_Å": {"W–Cl, parting": 3.32}, "bader_charge_of_the_gas's_atoms_at_its_end_e": -1.61, "reaction_energy_eV": {"r²SCAN+rVV10": -5.9, "rev-vdW-DF2": -5.25, "optB88-vdW": -5.43, "spread": "0.65 eV (11%)"}, "vibrations": "calculated", "log10_prefactor_per_second_at_400_C": 12.8, "notes_on_the_results": {"doubts": ["By r²SCAN+rVV10 at 400 °C its product mostly falls back, so its rate rests on the assumed further step, and would be higher if that is quicker."]}}}, "Al₂O₃": {"cell": "1.11 nm², 111 atoms before the gas, 1×1 k-points and 540 eV", "doubts": ["Some of these results are doubtful; see the notes after them."], "whole_molecule": {"held_by": "1 bond between its W and the face's O and 4 hydrogen bonds between its Cl and the face's H", "shortest_distances_Å": {"its W to the face's O": 1.79, "its Cl to the face's H": 2.18}, "its_most_stretched_bond": "W–Cl, by 13%", "bader_charge_of_the_bound_molecule_e": -0.5, "binding_energy_eV": {"r²SCAN+rVV10": -2.66, "rev-vdW-DF2": -2.24, "optB88-vdW": -2.47, "HSE06-D3(BJ)": -2.87, "ωB97M-V": -2.92, "spread": "0.68 eV (26%)"}, "vibrations": "calculated", "desorption": {"log10_prefactor_per_second_at_400_C": 18.2, "log10_rate_constant_per_second": {"r²SCAN+rVV10": [-5.6, -0.3, 3.0], "rev-vdW-DF2": [-1.6, 2.8, 5.6], "optB88-vdW": [-3.8, 1.1, 4.2], "HSE06-D3(BJ)": [-7.7, -1.9, 1.7], "ωB97M-V": [-8.2, -2.3, 1.4], "spread": [6.6, 5.1, 4.2]}}}, "fastest_reaction_by_r²SCAN+rVV10_at_400_C": {"equation": "O–H* + WCl₅ → O–WCl₄* + HCl", "doubts": ["Some of these results are doubtful; see the notes after them."], "sort": "exchange of its Cl with the face's O–H", "lengths_at_its_top_Å": {"O–H, parting": 1.29, "H–Cl, forming": 1.49, "W–O, forming": 1.86}, "reaction_energy_with_the_by_product_in_the_gas_eV": {"r²SCAN+rVV10": -1.63, "rev-vdW-DF2": -1.47, "optB88-vdW": -1.64, "HSE06-D3(BJ)": -1.86, "spread": "0.39 eV (24%)"}, "desorption_barrier_of_the_by_product_eV": {"r²SCAN+rVV10": 0.49, "rev-vdW-DF2": 0.42, "optB88-vdW": 0.5, "HSE06-D3(BJ)": 0.5, "spread": "0.08 eV (16%)"}, "vibrations": "calculated", "log10_prefactor_per_second_at_400_C": 13.6, "notes_on_the_results": {"doubts": ["Another proposed path, which might be lower, came to nothing in DFT."]}}, "other_reactions": [{"equation": "WCl₅ → WCl₄* + Cl*", "doubts": ["Some of these results are doubtful; see the notes after them."], "r²SCAN+rVV10": {"reaction_energy_eV": -1.82}, "notes_on_the_results": {"doubts": ["At 400 °C its product mostly falls back.", "Its product is only a shoulder just past the saddle, and no settled form of it was found.", "Its top has no imaginary vibration among the atoms that were moved, so it's very flat, or needs more of the face to move."]}}], "notes_on_the_results": {"doubts": ["2 of the face's protons moved to, or well towards, another atom under the bound molecule. The binding includes that, and no barrier to it was searched for."]}}}, "inhibitor_on_the_clean_surfaces": {"TiN(100)": {"cell": "1.16 nm², 104 atoms before the gas, 3×3 k-points and 510 eV", "whole_molecule": {"held_by": "2 bonds between its N and the face's Ti", "shortest_distances_Å": {"its N to the face's Ti": 2.5}, "its_most_stretched_bond": "Si–N, by 4%", "bader_charge_of_the_bound_molecule_e": -0.07, "binding_energy_eV": {"r²SCAN+rVV10": -1.43, "rev-vdW-DF2": -1.17, "optB88-vdW": -1.4, "spread": "0.26 eV (18%)"}, "vibrations": "calculated", "desorption": {"log10_prefactor_per_second_at_400_C": 20.2, "log10_rate_constant_per_second": {"r²SCAN+rVV10": [7.8, 10.6, 12.3], "rev-vdW-DF2": [10.3, 12.5, "at once"], "optB88-vdW": [8.2, 10.9, 12.6], "spread": [2.5, 1.9, null]}}}, "fastest_reaction_by_r²SCAN+rVV10_at_400_C": {"equation": "SiMe₂(NMe₂)₂ → SiMe₂(NMe₂)* + NMe₂*", "doubts": ["Some of these results are doubtful; see the notes after them."], "sort": "scission of its Si–NMe₂ bond", "lengths_at_its_top_Å": {"Si–N, parting": 2.28}, "bader_charge_of_the_gas's_atoms_at_its_end_e": 0.17, "reaction_energy_eV": {"r²SCAN+rVV10": -1.52, "rev-vdW-DF2": -1.19, "optB88-vdW": -1.42, "spread": "0.33 eV (22%)"}, "vibrations": "calculated", "log10_prefactor_per_second_at_400_C": 11.1, "notes_on_the_results": {"doubts": ["By r²SCAN+rVV10 at 400 °C its product mostly falls back, so its rate rests on the assumed further step, and would be higher if that is quicker.", "Its reaction energy is that of a lower form of the product, to which no way was calculated."]}}, "other_reactions": [{"equation": "SiMe₂(NMe₂)₂ → C₆H₁₇N₂Si* + H*, by C–H scission, with the H going to the face's N", "r²SCAN+rVV10": {"reaction_energy_eV": -0.26}, "notes_on_the_results": {"doubts": ["At 400 °C its product mostly falls back."]}}, {"equation": "SiMe₂(NMe₂)₂ → C₆H₁₇N₂Si* + H*, by C–H scission, on the face's metal atoms", "r²SCAN+rVV10": {"reaction_energy_eV": -1.25}}]}, "Al₂O₃": {"cell": "1.11 nm², 111 atoms before the gas, 1×1 k-points and 540 eV", "whole_molecule": {"held_by": "1 bond between its N and the face's Al and 1 hydrogen bond between its N and the face's H", "shortest_distances_Å": {"its N to the face's Al": 2.14, "its N to the face's H": 1.72}, "its_most_stretched_bond": "Si–N, by 6%", "bader_charge_of_the_bound_molecule_e": 0.06, "binding_energy_eV": {"r²SCAN+rVV10": -1.41, "rev-vdW-DF2": -1.26, "optB88-vdW": -1.57, "HSE06-D3(BJ)": -1.4, "ωB97M-V": -1.52, "spread": "0.31 eV (22%)"}, "vibrations": "calculated", "desorption": {"log10_prefactor_per_second_at_400_C": 20.9, "log10_rate_constant_per_second": {"r²SCAN+rVV10": [8.9, 11.6, "at once"], "rev-vdW-DF2": [10.3, 12.7, "at once"], "optB88-vdW": [7.4, 10.4, 12.3], "HSE06-D3(BJ)": [9.0, 11.6, "at once"], "ωB97M-V": [7.8, 10.7, 12.5], "spread": [2.9, 2.3, null]}}}, "fastest_reaction_by_r²SCAN+rVV10_at_400_C": {"equation": "O–H* + SiMe₂(NMe₂)₂ → O–SiMe₂(NMe₂)* + HNMe₂", "sort": "exchange of its NMe₂ with the face's O–H", "lengths_at_its_top_Å": {"O–H, parting": 1.28, "H–N, forming": 1.19, "Si–O, forming": 2.71}, "desorption_barrier_of_the_by_product_eV": {"r²SCAN+rVV10": 0.49, "rev-vdW-DF2": 0.39, "optB88-vdW": 0.53, "HSE06-D3(BJ)": 0.47, "ωB97M-V": 0.49, "spread": "0.14 eV (29%)"}, "vibrations": "calculated", "log10_prefactor_per_second_at_400_C": 11.6}, "other_reactions": [{"equation": "SiMe₂(NMe₂)₂ → SiMe₂(NMe₂)* + NMe₂*, with one of the face's OH pulled off it and onto the Si in the product's settled form, so that the unit has no bond to the face", "doubts": ["Some of these results are doubtful; see the notes after them."], "r²SCAN+rVV10": {"reaction_energy_eV": -1.44}, "notes_on_the_results": {"doubts": ["One of its bonds parts where no saddle was located, so its saddle is that of another stage.", "Its product is a neutral SiC₄H₁₃NO with no bond to the face, which could desorb. That wasn't calculated, so its rate isn't that of anything's staying, and leaves out any escape before that product falls back.", "Its reaction energy is that of a lower form of the product, to which no way was calculated."]}}]}}, "inhibitor_layers": {"TiN(100)": {"form": "a layer of SiC₄H₁₂N and C₂H₆N from SiMe₂(NMe₂)₂, held by Si–N and N–Ti bonds (SiMe₂(NMe₂)₂ → SiC₄H₁₂N* + C₂H₆N*)", "molecules_in_the_cell": 2, "molecules_per_nm2": 1.1, "height_Å": 4.0, "bonds_to_the_face_of_its_largest_fragment": {"Si–N": {"for_each_molecule": 1.0, "mean_Å": 1.73}, "N–Ti": {"for_each_molecule": 1.0, "mean_Å": 2.36}}, "share_of_the_face_hidden_from_above": 0.72, "widest_opening_from_above_Å": 2.9, "widest_opening_with_one_missing_Å": 9.0, "energy_of_adding_the_first_eV": {"r²SCAN+rVV10": -1.53, "rev-vdW-DF2": -1.19, "optB88-vdW": -1.41, "spread": "0.34 eV (22%)"}, "loss_by_heat": {"equation": "C₄H₁₂NSi* → CH₃* + C₃H₉NSi*", "doubts": ["Only the scission of one of each molecule's Si–C bonds was searched. Its other bonds may part far sooner.", "Some of these results are doubtful; see the notes after them."], "reaction_energy_eV": {"r²SCAN+rVV10": 1.44, "rev-vdW-DF2": 1.49, "optB88-vdW": 1.44, "spread": "0.05 eV (3%)"}, "vibrations": "calculated and estimated", "log10_rate_of_crossing_its_top_per_molecule_per_second": {"r²SCAN+rVV10": [-3.3, 0.3, 2.7], "rev-vdW-DF2": [-3.5, 0.2, 2.5], "optB88-vdW": [-3.6, 0.1, 2.4], "spread": [0.3, 0.2, 0.3]}, "notes_on_the_results": {"doubts": ["By r²SCAN+rVV10 at 400 °C its product mostly falls back, so its rate of crossing is an upper limit on its decomposing by this path.", "In C₄H₁₂NSi* → CH₃* + C₃H₉NSi* nothing was followed to the gas. Its products lie where the path ended, which may be far above their lowest places. So the molecule may decompose nearly as fast as it crosses that top."]}}, "loss_by_H₂": {"equation": "C₄H₁₂NSi* + H₂ → C₄H₁₃NSi + H*", "reaction_energy_with_the_by_product_in_the_gas_eV": {"r²SCAN+rVV10": 2.09, "rev-vdW-DF2": 1.86, "optB88-vdW": 2.05, "spread": "0.23 eV (11%)"}, "vibrations": "calculated", "log10_rate_per_molecule_per_second": {"r²SCAN+rVV10": [-19.1, -14.0, -10.7], "rev-vdW-DF2": [-18.4, -13.4, -10.2], "optB88-vdW": [-18.4, -13.4, -10.2], "spread": [0.7, 0.6, 0.5]}, "notes_on_the_results": {"doubts": ["Bonds other than its own changed too, and the energies include that."]}}}, "Al₂O₃": {"form": "a layer of SiC₄H₁₂N from SiMe₂(NMe₂)₂, held by Si–O bonds, in place of some of the face's H (SiMe₂(NMe₂)₂ + H* → SiC₄H₁₂N* + C₂H₇N)", "molecules_in_the_cell": 2, "molecules_per_nm2": 1.8, "height_Å": 3.6, "bonds_to_the_face": {"Si–O": {"for_each_molecule": 1.0, "mean_Å": 1.65}}, "hydrogen_bonds": {"the face's O–H to its N": {"for_each_molecule": 1.0, "mean_Å": 2.12}}, "share_of_the_face_hidden_from_above": 0.73, "widest_opening_from_above_Å": 3.0, "widest_opening_with_one_missing_Å": 7.0, "face's_protons_left_in_the_cell": {"O–H": 6}, "energy_of_adding_the_first_eV": {"r²SCAN+rVV10": -1.49, "rev-vdW-DF2": -1.36, "optB88-vdW": -1.55, "HSE06-D3(BJ)": -1.55, "ωB97M-V": -1.46, "spread": "0.19 eV (13%)"}, "loss_by_heat": {"equation": "C₄H₁₂NOSi* + H* → C₄H₁₃NOSi", "doubts": ["Some of these results are doubtful; see the notes after them."], "note": "In r²SCAN+rVV10 its top is crossed far faster than this, and the rate is set by the escape of what leaves.", "reaction_energy_with_the_by_product_adsorbed_eV": {"r²SCAN+rVV10": 0.38, "rev-vdW-DF2": 0.32, "optB88-vdW": 0.3, "HSE06-D3(BJ)": 0.41, "ωB97M-V": 0.39, "spread": "0.11 eV (29%)"}, "reaction_energy_with_the_by_product_in_the_gas_eV": {"r²SCAN+rVV10": 1.76, "rev-vdW-DF2": 1.56, "optB88-vdW": 1.81, "HSE06-D3(BJ)": 1.86, "ωB97M-V": 1.78, "spread": "0.30 eV (17%)"}, "vibrations": "calculated", "log10_rate_per_molecule_per_second": {"r²SCAN+rVV10": [3.5, 7.0, 9.2], "rev-vdW-DF2": [5.4, 8.5, 10.4], "optB88-vdW": [3.0, 6.6, 8.8], "HSE06-D3(BJ)": [2.5, 6.2, 8.6], "ωB97M-V": [3.3, 6.9, 9.0], "spread": [2.9, 2.3, 1.8]}, "notes_on_the_results": {"doubts": ["The layer is crowded, in that its weakest molecule gains 0.3 eV less than a lone one in r²SCAN+rVV10. Any one molecule's loss can relieve that, so a fast loss may only thin the layer."]}}, "loss_by_H₂": {"equation": "C₄H₁₂NOSi* + H₂ → C₄H₁₃NOSi + H*", "doubts": ["Where a top has no imaginary vibration, its softest one is taken as the reaction's.", "Some of these results are doubtful; see the notes after them."], "reaction_energy_with_the_by_product_in_the_gas_eV": {"r²SCAN+rVV10": 2.37, "rev-vdW-DF2": 2.23, "optB88-vdW": 2.53, "HSE06-D3(BJ)": 2.31, "ωB97M-V": 2.36, "spread": "0.30 eV (13%)"}, "vibrations": "calculated", "log10_rate_per_molecule_per_second": {"r²SCAN+rVV10": [-15.1, -11.0, -8.4], "rev-vdW-DF2": [-15.1, -11.0, -8.4], "optB88-vdW": [-15.6, -11.3, -8.6], "HSE06-D3(BJ)": [-14.5, -10.5, -8.0], "ωB97M-V": [-14.6, -10.6, -8.1], "spread": [1.1, 0.8, 0.6]}, "notes_on_the_results": {"doubts": ["Its top has no imaginary vibration among the atoms that were moved, so it's very flat, or needs more of the face to move.", "The layer is crowded, in that its weakest molecule gains 0.3 eV less than a lone one in r²SCAN+rVV10. Any one molecule's loss can relieve that, so a fast loss may only thin the layer."]}}}}, "precursor_on_a_full_layer": {"TiN(100)": {"note": "These take the layer as given, though r²SCAN+rVV10 doesn't show it to stay at 400 or 550 °C.", "cell": "1.78 nm², with 214 atoms in the slab and its layer, 2×2 k-points and a cutoff of 510 eV", "whole_molecule": {"held_by": "bonding of its Cl to the face's Ti", "shortest_distances_Å": {"its Cl to the face's Ti": 2.54}, "height_of_its_W_above_the_undisturbed_layer's_highest_heavy_atom_Å": 1.2, "bader_charge_of_the_bound_molecule_e": -1.37, "binding_energy_eV": {"r²SCAN+rVV10": -3.38, "rev-vdW-DF2": -2.61, "optB88-vdW": -2.94, "spread": "0.77 eV (23%)"}, "vibrations": "estimated", "desorption": {"log10_prefactor_per_second_at_400_C": 18.7, "log10_rate_constant_per_second": {"r²SCAN+rVV10": [-12.5, -5.5, -1.1], "rev-vdW-DF2": [-5.0, 0.3, 3.6], "optB88-vdW": [-8.2, -2.2, 1.6], "spread": [7.5, 5.8, 4.7]}}}, "fastest_reaction_by_r²SCAN+rVV10_at_400_C": {"equation": "[C₂H₆N]* + WCl₅ → Cl* + [C₂H₆N]WCl₄*, where the inhibitor's group is in square brackets", "doubts": ["Some of these results are doubtful; see the notes after them."], "sort": "an attack at the N that anchors the inhibitor, with a ligand going to the face's Ti", "reaction_energy_eV": {"r²SCAN+rVV10": -4.75, "rev-vdW-DF2": -4.07, "optB88-vdW": -4.35, "spread": "0.68 eV (14%)"}, "vibrations": "estimated", "notes_on_the_results": {"doubts": ["A constrained structure stands in for its transition state, so its rate is rough.", "No top was located before its product, and none is given. A constrained structure beyond that product stands in for one in its rates, which would be about the same without it.", "Other bonds changed too, or an inhibitor was pushed up, and the energies include that."]}}, "other_reactions": [{"equation": "WCl₅ → WCl₄* + Cl*", "r²SCAN+rVV10": {"reaction_energy_eV": -2.56}, "notes_on_the_results": {"doubts": ["It rises to its products, with no saddle.", "At 400 °C its product mostly falls back."]}}]}, "Al₂O₃": {"note": "These take the layer as given, though r²SCAN+rVV10 doesn't show it to stay at 250 or 400 or 550 °C.", "cell": "1.11 nm², with 145 atoms in the slab and its layer, 1×1 k-points and a cutoff of 540 eV", "doubts": ["Some of these results are doubtful; see the notes after them."], "not_searched": ["The clean face's reaction WCl₅ → WCl₄* + Cl* wasn't searched here."], "whole_molecule": {"held_by": "bonding of its W to an inhibitor's N and hydrogen bonding of its Cl to the face's H", "shortest_distances_Å": {"its Cl to the face's H": 2.45, "its W to an inhibitor's N": 2.32}, "height_of_its_W_above_the_undisturbed_layer's_highest_heavy_atom_Å": 0.2, "bader_charge_of_the_bound_molecule_e": -0.22, "binding_energy_eV": {"r²SCAN+rVV10": -0.96, "rev-vdW-DF2": -0.8, "optB88-vdW": -1.06, "HSE06-D3(BJ)": -1.09, "spread": "0.29 eV (30%)"}, "vibrations": "estimated", "desorption": {"log10_prefactor_per_second_at_400_C": 18.7, "log10_rate_constant_per_second": {"r²SCAN+rVV10": [9.7, 11.7, 13.0], "rev-vdW-DF2": [11.3, 13.0, "at once"], "optB88-vdW": [8.7, 11.0, 12.4], "HSE06-D3(BJ)": [8.5, 10.8, 12.2], "spread": [2.8, 2.2, null]}}}, "notes_on_the_results": {"doubts": ["The whole precursor also has a lower state between the inhibitors. In r²SCAN+rVV10 it lies at -1.35 eV from the gas, and a held structure on that way in at -0.36. The rates don't wait in it, and so may be too high where it's cool."]}}}, "precursor_on_a_layer_with_one_molecule_missing": {"TiN(100)": {"note": "These take the layer as given, though r²SCAN+rVV10 doesn't show it to stay at 400 or 550 °C.", "cell": "1.78 nm², with 187 atoms in the slab and its layer, 2×2 k-points and a cutoff of 510 eV", "not_searched": ["No further reaction was searched, since in the learned potential the precursor reacts freely with the face itself."], "whole_molecule": {"held_by": "bonding of its W to the face's N and bonding of its Cl to the face's Ti", "shortest_distances_Å": {"its Cl to the face's Ti": 2.43, "its W to the face's N": 2.14}, "height_of_its_W_above_the_undisturbed_layer's_highest_heavy_atom_Å": -0.7, "bader_charge_of_the_bound_molecule_e": -1.43, "binding_energy_eV": {"r²SCAN+rVV10": -6.09, "rev-vdW-DF2": -5.43, "optB88-vdW": -5.62, "spread": "0.66 eV (11%)"}, "vibrations": "estimated", "desorption": {"log10_prefactor_per_second_at_400_C": 19.6, "log10_rate_constant_per_second": {"r²SCAN+rVV10": [-38.3, -25.4, -17.2], "rev-vdW-DF2": [-31.9, -20.4, -13.1], "optB88-vdW": [-33.8, -21.9, -14.3], "spread": [6.4, 5.0, 4.1]}}}, "fastest_reaction_by_r²SCAN+rVV10_at_400_C": {"equation": "WCl₅ → WCl₄* + Cl*", "doubts": ["Some of these results are doubtful; see the notes after them."], "sort": "scission of its W–Cl bond", "lengths_at_its_top_Å": {"W–Cl, parting": 3.36}, "reaction_energy_eV": {"r²SCAN+rVV10": -6.11, "rev-vdW-DF2": -5.46, "optB88-vdW": -5.68, "spread": "0.65 eV (11%)"}, "vibrations": "from the clean face and estimated", "log10_prefactor_per_second_at_400_C": 13.2, "notes_on_the_results": {"doubts": ["By r²SCAN+rVV10 at 400 °C its product mostly falls back, so its rate rests on the assumed further step, and would be higher if that is quicker."]}}}, "Al₂O₃": {"note": "These take the layer as given, though r²SCAN+rVV10 doesn't show it to stay at 250 or 400 or 550 °C.", "cell": "1.11 nm², with 128 atoms in the slab and its layer, 1×1 k-points and a cutoff of 540 eV", "doubts": ["Some of these results are doubtful; see the notes after them."], "not_searched": ["The clean face's reaction WCl₅ → WCl₄* + Cl* wasn't searched here."], "whole_molecule": {"held_by": "bonding of its W to the face's O and hydrogen bonding of its Cl to the face's H", "shortest_distances_Å": {"its Cl to the face's H": 2.5, "its W to the face's O": 2.11}, "height_of_its_W_above_the_undisturbed_layer's_highest_heavy_atom_Å": -0.3, "bader_charge_of_the_bound_molecule_e": -0.17, "binding_energy_eV": {"r²SCAN+rVV10": -1.95, "rev-vdW-DF2": -1.68, "optB88-vdW": -1.93, "HSE06-D3(BJ)": -2.11, "spread": "0.43 eV (22%)"}, "vibrations": "estimated", "desorption": {"log10_prefactor_per_second_at_400_C": 17.8, "log10_rate_constant_per_second": {"r²SCAN+rVV10": [-0.9, 3.3, 5.9], "rev-vdW-DF2": [1.6, 5.3, 7.5], "optB88-vdW": [-0.7, 3.4, 6.0], "HSE06-D3(BJ)": [-2.5, 2.1, 4.9], "spread": [4.1, 3.2, 2.6]}}}, "fastest_reaction_by_r²SCAN+rVV10_at_400_C": {"equation": "O–H* + WCl₅ → O–WCl₄* + HCl", "doubts": ["Some of these results are doubtful; see the notes after them."], "sort": "exchange of its Cl with the face's O–H", "lengths_at_its_top_Å": {"O–H, parting": 1.3, "H–Cl, forming": 1.48, "W–O, forming": 1.88}, "reaction_energy_with_the_by_product_in_the_gas_eV": {"r²SCAN+rVV10": -1.64, "rev-vdW-DF2": -1.45, "optB88-vdW": -1.63, "HSE06-D3(BJ)": -1.93, "spread": "0.48 eV (29%)"}, "desorption_barrier_of_the_by_product_eV": {"r²SCAN+rVV10": 0.4, "rev-vdW-DF2": 0.38, "optB88-vdW": 0.48, "HSE06-D3(BJ)": 0.46, "spread": "0.10 eV (25%)"}, "vibrations": "from the clean face and estimated", "log10_prefactor_per_second_at_400_C": 13.2, "notes_on_the_results": {"doubts": ["Other bonds changed too, or an inhibitor was pushed up, and the energies include that."]}}, "other_reactions": [{"equation": "O–[C₄H₁₂NSi]* + WCl₅ → O–WCl₄* + [C₄H₁₂NSi]Cl, where the inhibitor's group is in square brackets", "doubts": ["Some of these results are doubtful; see the notes after them."], "r²SCAN+rVV10": {"reaction_energy_with_the_by_product_in_the_gas_eV": -0.83}, "notes_on_the_results": {"doubts": ["Its saddle wasn't followed down to the reactants and the products.", "Other bonds changed too, or an inhibitor was pushed up, and the energies include that."]}}], "notes_on_the_results": {"doubts": ["A proton of the surface has already moved in the bound state, from which no path was searched, so a barrier from it is an upper limit, and a rate that waits on it a lower one.", "Other bonds changed too, or an inhibitor was pushed up, and the energies include that."]}}}, "comparison": {"about": "These are calculated steps on ideal slabs, and no forecast of whether or where a film grows, even where the methods agree. A rule that we built on such steps called 22 of 50 published cases of selective deposition rightly (44%), where always saying “no selectivity” gets 25. What follows comes from the same states as the rates above. The precursor's uptake is how often an empty site gains it for at least a second. Where the bound molecule stays that long, every collision is assumed to count, less any that a calculated saddle before that state turns back. Otherwise it's the collisions times the chance of its likeliest reaction that leaves its central atom there. It has a range where a product can fall back or carry that atom off, or where the whole molecule, if it ignored its neighbours, would fill most sites but leaves within a second, as the further step that uses that state up takes a second or no time. Where r²SCAN+rVV10 has a by-product leave within that second, its calculated exit is the further step, and gives no range. By our own criterion the inhibitor stays where a lone molecule takes the layer's form within 100 s at 100 Pa, and then can't return to the gas within a second. A form that loses an H to a metal, or an acidic one to a bare metallic nitride's N or a metal's adsorbed O (whose hop to the metal is assumed), stays instead unless it's over 0.2 eV uphill in free energy, with that H adsorbed or gone as H₂ at 0.1 Pa, and always where we lack the H's energy. The layer is then taken to be complete, unless heat removes one of its molecules, or takes one over the top of a scission on a metal (other than a β hydrogen's), within a second, which may only thin it, and the precursor then has no rate. Nor has it where a form that wouldn't last crosses such a top, or loses one of two fragments other than H, sooner than it returns to the gas. Otherwise, where no form stays the surface is taken to be clean, though a few molecules may still break there, and where only another form does, whose layer wasn't calculated, the precursor has no rate. A layer is full by our own cut-off on what a further molecule gains, and a missing molecule's site is as it was before the inhibitor came. Further bonds, cross-links and reactions of a molecule's leftover ligands are left out, and only a few sorts of loss were searched. A form that has given off a by-product is assumed not to return, though on a hydroxylated oxide it might, by taking a neighbouring OH's proton.", "the_inhibitor's_fate": {"TiN(100)": {"note": "These leave out a possible way of decomposing, which wasn't searched.", "r²SCAN+rVV10": ["stays", "doesn't stay", "doesn't stay"], "rev-vdW-DF2": ["doesn't stay", "doesn't stay", "doesn't stay"], "optB88-vdW": ["stays", "doesn't stay", "doesn't stay"]}, "Al₂O₃": {"r²SCAN+rVV10": ["thins or decomposes", "thins or decomposes", "thins or decomposes"], "rev-vdW-DF2": ["thins or decomposes", "thins or decomposes", "thins or decomposes"], "optB88-vdW": ["thins or decomposes", "thins or decomposes", "thins or decomposes"], "HSE06-D3(BJ)": ["thins or decomposes", "thins or decomposes", "thins or decomposes"], "ωB97M-V": ["thins or decomposes", "thins or decomposes", "thins or decomposes"]}}, "log10_of_the_precursor's_uptake_on_TiN(100)_over_that_on_Al₂O₃": {"without the inhibitor": {"r²SCAN+rVV10": [0.0, 0.0, 0.0], "rev-vdW-DF2": [0.0, 0.0, 0.0], "optB88-vdW": [0.0, 0.0, 0.0], "spread": [0.0, 0.0, 0.0]}}, "at_400_C": {"the inhibitor": "By r²SCAN+rVV10, on TiN(100) the inhibitor doesn't stay, and on Al₂O₃ it thins or decomposes. On Al₂O₃ heat removes a better-held molecule of the layer in about 10^-7 s (C₄H₁₂NOSi* + H* → C₄H₁₃NOSi, +1.8 eV). What that leaves can differ from the calculated gap.", "without the inhibitor": "By r²SCAN+rVV10, on TiN(100) the precursor binds by 5.8 eV and stays, and is assumed to be taken up at every collision, which is an upper limit, as any barrier on its way in is left out. On Al₂O₃ the precursor binds by 2.7 eV and stays, and is assumed to be taken up at every collision, which is an upper limit, as any barrier on its way in is left out. Its calculated uptake is within tenfold on the two by all 3 methods. It's over 1 s⁻¹ on both by all 3 methods."}}, "run_times": {"about": "Measured hours of all the calculations that this pair draws on, most of which other records share. A card is a GPU.", "programs": ["dft", "dft", "PET-MAD-S 1.6.0", "simple-dftd3 1.7"], "r²SCAN+rVV10": {"core_hours": 1714.04}, "rev-vdW-DF2": {"core_hours": 134.85}, "optB88-vdW": {"core_hours": 145.59}, "HSE06-D3(BJ)": {"core_hours": 60.2, "card_hours": 0.15}, "ωB97M-V": {"core_hours": 24.73, "card_hours": 0.24}, "searches, and other runs": {"core_hours": 793.9, "card_hours": 0.28}}}